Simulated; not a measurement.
{"formula": "La2MgCoTe", "space_group": "P4/mmm", "property": "relaxed structure and formation energy", "method": {"name": "r²SCAN+rVV10", "program": "dft"}, "notes": ["A learned potential took the relaxation's first steps, and DFT finished it. No distortion of lower symmetry was looked for, except any that an order of spins or orbitals brings, so the crystal may be unstable against one.", "The values with spin–orbit coupling rest on a further run, with no atom moved. All the others leave it out.", "The hull is built from a list of measured and predicted phases of these elements, in the same method. Most of those were relaxed by a learned potential and then loosely by DFT, which in a few left the potential's cell as it was.", "In our tests the cohesive energies of 22 transition metals missed by 0.4 eV per atom on average, and a compound carries its elements' errors in proportion.", "The states at the Fermi level are averaged over about 0.1 eV.", "Our list of phases has no other structure of this formula, so none was compared.", "r²SCAN puts the magnetic metals Cr, Fe and Co too low in energy beside many of their compounds, so this crystal's energy above the hull may be too high."], "structure": {"cell": {"a": 5.143, "c": 4.96}, "sites": [["La", "2e", 0, 0.5, 0.5], ["Mg", "1a", 0, 0, 0], ["Co", "1b", 0, 0, 0.5], ["Te", "1c", 0.5, 0.5, 0]], "relaxed_in": "r²SCAN+rVV10", "before_relaxation": {"source": "a calculated one from the Alexandria database", "space_group": "P4/mmm", "cell": {"a": 5.206, "c": 4.984}, "sites": [["La", "2e", 0, 0.5, 0.5], ["Mg", "1a", 0, 0, 0], ["Co", "1b", 0, 0, 0.5], ["Te", "1c", 0.5, 0.5, 0]]}}, "values": {"formation_energy_eV_per_atom": -0.656, "energy_above_hull_meV_per_atom": 134, "cohesive_energy_eV_per_atom": 4.21, "band_gap_eV": 0.0, "states_at_fermi_level_per_eV_per_atom": 0.45, "unenhanced_sommerfeld_coefficient_mJ_per_K2_per_mol_of_atoms": 1.06, "density_g_per_cm3": 6.18, "volume_Å3_per_atom": 26.24, "magnetic_order": "none", "formation_energy_with_spin_orbit_eV_per_atom": -0.652, "band_gap_with_spin_orbit_eV": 0.0, "states_at_fermi_level_with_spin_orbit_per_eV_per_atom": 0.45, "dimensions_of_bonding": 3, "is_polar": false, "nearest_neighbours_Å": {"Mg–Co": 2.48, "La–Co": 2.57, "La–Te": 3.57}, "neighbours": {"La": "2 Co at 2.57 Å (180° apart), 4 Mg at 3.57 Å, 4 Te at 3.57 Å and 4 La at 3.64 Å", "Mg": "2 Co at 2.48 Å (180° apart), 8 La at 3.57 Å and 4 Te at 3.64 Å", "Co": "2 Mg at 2.48 Å and 4 La at 2.57 Å", "Te": "8 La at 3.57 Å and 4 Mg at 3.64 Å [distorted TeLa₈ cube]"}, "lowest_mixture_of_other_formulas": [{"formula": "LaTe", "space_group": "Fm-3m", "share_of_atoms": 0.4, "formation_energy_eV_per_atom": -1.842, "structure_is_from": "the Materials Project"}, {"formula": "LaCo", "space_group": "P6_3/mmc", "share_of_atoms": 0.267, "formation_energy_eV_per_atom": -0.054, "structure_is_from": "our own calculations"}, {"formula": "LaMg3", "space_group": "Fm-3m", "share_of_atoms": 0.267, "formation_energy_eV_per_atom": -0.147, "structure_is_from": "the Materials Project"}, {"formula": "Co", "share_of_atoms": 0.067}], "energy_above_that_mixture_meV_per_atom": 134}, "notes_on_the_results": {"notes": ["Through its 4 Te, La shares edges with 8 La and 4 Mg, and corners with 12 La (La–Te–La 119 to 180°) and 8 Mg. Through its 4 Te, Mg shares edges with 8 La and 4 Mg, and corners with 16 La and 4 Mg (Mg–Te–Mg 180°). That count leaves out Co.", "The formation energy is relative to double hcp La, hcp Mg, ferromagnetic fcc Co (lower in r²SCAN+rVV10 than its usual form) and trigonal Te.", "No lower state came from starting with parallel or opposed spins."], "on_the_method": {"known_error": "On compounds with a large volume per atom in our tests, it missed measured formation enthalpies by 0.06 eV per atom and volumes by 1.7% on average. Its competing phases and elements may have used any of our builds. Put on one zero, their energies agreed within 0.13 meV per atom in nine of ten, but about one magnetic run in fifty ended in another state."}}, "run_times": {"relaxation_and_ground_state": ["The learned potential PET-OMat, first guess at the structure, which DFT may not use (5 atoms): 8 s on 4 vCPUs (Intel Xeon).", "r²SCAN+rVV10 single point, 11 runs: from 8 s (5 atoms, 320 k-points, light settings) to 27 s (10 atoms, 196 k-points, spin-polarised, light settings) on 4 vCPUs (AMD EPYC), summing to 2.8 min.", "r²SCAN+rVV10 single point, 2 runs (10 atoms, spin-polarised, light settings): 9 s (160 k-points) and 13 s (192 k-points) on 16 vCPUs (AMD EPYC).", "r²SCAN+rVV10 relaxation (5 atoms, 288 k-points, 5 steps): 18 s on 4 vCPUs (AMD EPYC).", "r²SCAN+rVV10 relaxation (5 atoms, 640 k-points, 4 steps): 8 s on 16 vCPUs (AMD EPYC).", "r²SCAN+rVV10 single point with band energies (5 atoms, 320 k-points, bands at 168 k-points): 15 s on 4 vCPUs (AMD EPYC).", "r²SCAN+rVV10 single point with density of states (5 atoms, 128 k-points, 1,024-point k-mesh for the density of states): 12 s on 4 vCPUs (AMD EPYC).", "r²SCAN+rVV10+SOC single point with density of states (5 atoms, 128 k-points, 1,024-point k-mesh for the density of states): 13 s on 16 vCPUs (AMD EPYC).", "Together these used 26 vCPU-minutes."]}}